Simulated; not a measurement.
{"formula": "Zr2Ni2GaSb", "space_group": "I-42d", "property": "Seebeck coefficient against doping and temperature", "of": {"carriers": "holes"}, "method": {"name": "Boltzmann equation at a constant relaxation time, on r²SCAN's bands with spin–orbit coupling", "program": "The DFT code and BoltzTraP2 26.3.1", "known_error": "In our tests on 18 doped crystals with gaps under 1 eV in r²SCAN, it missed 76 measured coefficients by 24 μV/K in the median, and nine in ten by under 100."}, "notes": ["BoltzTraP2 interpolated the bands from 206 k-points that symmetry leaves distinct, and misses further points near the edges by about 2 meV.", "Each mass is that of one parabolic band with as many holes and the same conductivity or Seebeck coefficient. Those are of the holes alone, and count the undoped crystal's own among them.", "The values without an axis are for grains of all orientations side by side.", "While one sign of carrier conducts, the coefficient depends on how the relaxation time changes with energy, and not on its length. The second set of values has scattering in proportion to the density of states, which in doped crystals missed measurements by more, nearly always falling short, and sometimes had the wrong sign.", "Doping only moves the Fermi level in the static crystal's bands, which is crude at 10²¹ per cm³. Phonon drag and polarons are left out, and whether the crystal can be so doped or so heated isn't calculated.", "The remaining notes are on the crystal's structure and ground state.", "In an intermetallic compound, boride, carbide or silicide of a transition metal, the gap in r²SCAN can be too wide as well as too narrow."], "caution": "Some of these results are doubtful; see the notes after them.", "structure": {"cell": {"a": 6.005, "c": 11.986}, "sites": [["Zr", "8c", 0, 0, 0.2427], ["Ni", "8d", 0.2495, 0.25, 0.125], ["Ga", "4a", 0, 0, 0], ["Sb", "4b", 0, 0, 0.5]], "relaxed_in": "r²SCAN", "starting_structure": "a calculated one from the Open Quantum Materials Database"}, "values": {"net_doping_per_cm3": [1e+18, 1e+19, 1e+20, 1e+21], "seebeck_coefficient_microvolt_per_K": {"300 K": [689, 491, 295, 119], "600 K": [380, 568, 377, 186], "900 K": [-244, 0, 398, 226]}, "seebeck_coefficient_with_scattering_by_density_of_states_microvolt_per_K": {"300 K": [638, 440, 245, 67], "600 K": [-169, 492, 321, 131], "900 K": [-419, -348, 277, 177]}, "seebeck_coefficient_by_axis_microvolt_per_K": {"a": {"300 K": [697, 499, 303, 127], "600 K": [425, 574, 382, 189], "900 K": [-208, 46, 402, 227]}, "c": {"300 K": [667, 469, 272, 92], "600 K": [242, 547, 360, 174], "900 K": [-328, -126, 381, 226]}}, "conductivity_over_relaxation_time_1e18_per_ohm_m_s": {"300 K": [0.019, 0.19, 1.9, 17], "600 K": [0.022, 0.15, 1.4, 13], "900 K": [0.36, 0.31, 1.1, 10]}, "conductivity_over_relaxation_time_by_axis_1e18_per_ohm_m_s": {"a": {"300 K": [0.021, 0.21, 2.1, 20], "600 K": [0.024, 0.17, 1.7, 15], "900 K": [0.37, 0.34, 1.3, 12]}, "c": {"300 K": [0.015, 0.15, 1.5, 11], "600 K": [0.016, 0.097, 0.95, 8.0], "900 K": [0.32, 0.25, 0.7, 6.1]}}, "undoped_seebeck_coefficient_microvolt_per_K": {"600 K": -304, "900 K": -265}, "undoped_seebeck_coefficient_with_scattering_by_density_of_states_microvolt_per_K": {"600 K": -576, "900 K": -421}, "undoped_seebeck_coefficient_by_axis_microvolt_per_K": {"a": {"600 K": -253, "900 K": -232}, "c": {"600 K": -422, "900 K": -343}}, "undoped_conductivity_over_relaxation_time_1e18_per_ohm_m_s": {"600 K": 0.021, "900 K": 0.37}, "undoped_conductivity_over_relaxation_time_by_axis_1e18_per_ohm_m_s": {"a": {"600 K": 0.022, "900 K": 0.39}, "c": {"600 K": 0.019, "900 K": 0.33}}, "undoped_carriers_of_each_sign_per_cm3": {"600 K": 3.9e+17, "900 K": 7.8e+18}, "fermi_level_below_the_valence_band_top_eV": {"300 K": [-0.15, -0.09, -0.02, 0.06], "600 K": [-0.35, -0.23, -0.11, 0.02], "900 K": [-0.42, -0.38, -0.22, -0.04]}, "conductivity_mass_in_electron_masses": {"300 K": [1.5, 1.5, 1.5, 1.7], "600 K": [1.9, 1.9, 2.0, 2.2], "900 K": [2.6, 2.6, 2.6, 2.8]}, "seebeck_mass_in_electron_masses": {"300 K": [4.6, 4.6, 4.5, 4.5], "600 K": [4.4, 4.4, 4.3, 4.3], "900 K": [4.1, 4.1, 4.1, 4.0]}, "highest_power_factor_over_relaxation_time_1e10_W_per_m_K2_s": {"300 K": 25, "600 K": 45, "900 K": 51}, "doping_at_that_power_factor_per_cm3": {"300 K": 6e+20, "600 K": 1e+21, "900 K": 1e+21}, "seebeck_coefficient_at_that_power_factor_microvolt_per_K": {"300 K": 155, "600 K": 186, "900 K": 226}, "gap_of_these_bands_eV": 0.71}, "ground_state": {"method": "r²SCAN", "program": "dft", "energy_above_hull_meV_per_atom": 0, "magnetic_order": "none"}, "notes_on_the_results": {"notes": ["The undoped crystal's own electrons and holes change the coefficient by 10 μV/K or more up to 10¹⁸ per cm³ at 600 K and up to 10²⁰ at 900 K, and the second set's often at heavier doping and lower temperature too. Those values, of which some even have their sign reversed, hang on the gap, and on giving electrons and holes the same relaxation time. HSE06 gives these bands a gap of 0.71 eV.", "The bands have a gap of 0.71 eV, against a gap of 0.71 eV without spin–orbit coupling.", "Within 0.3 eV of their top, the valence bands have maxima at Γ (one valley, shared by 3 bands), at Γ (one valley, 0.10 eV lower) and at Γ (one valley, 0.18 eV lower).", "The undoped values hang on the gap, and the coefficient above all on the assumption that electrons and holes have the same relaxation time. At 300 K the gap is too wide for the sums to give them.", "The highest power factor is sought among the dopings of 10¹⁷ to 10²¹ per cm³ that give the coefficient the carriers' own sign, and leave the Fermi level within 0.5 eV of the gap. At 600 and 900 K it is still rising at one of those limits."]}, "run_times": {"this_property": ["r²SCAN+SOC single point with band energies, 3 runs (12 atoms, 5×5×5 k-mesh): from 22 s (bands at 27 k-points) to 62 s (bands at 102 k-points) on 16 vCPUs (AMD EPYC), summing to 2.0 min.", "BoltzTraP2, band interpolation and Boltzmann transport (12 atoms, 26 bands, 206 irreducible k-points): 9 s on 4 vCPUs (AMD EPYC).", "BoltzTraP2, band interpolation and search for valleys (12 atoms, 26 bands, 206 irreducible k-points): 4 s on 4 vCPUs (AMD EPYC).", "Together these used 33 vCPU-minutes."]}}